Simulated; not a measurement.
{"formula": "LaNi", "space_group": "Cmcm", "property": "relaxed structure and ground state", "method": {"name": "BEEF-vdW", "program": "VASP 6.6.1", "in_general": "The crystal is relaxed with density functional theory in VASP, a plane-wave PAW code, using BEEF-vdW, a nonlocal van der Waals functional that was trained on molecules, solids and surfaces, with spin. DFT starts from a learned potential's guess (PET-MAD or PET-OMat) where that lies near the starting structure, and from the starting structure too where the guess goes far. A few collinear magnetic orders are tried wherever a moment survives, and the relaxation keeps the starting symmetry unless such an order lowers it. All this is at 0 K, for perfectly ordered crystals, without zero-point energy, spin–orbit coupling or a Hubbard U. VASP gives the energies, forces and stresses, and our own optimiser moves the atoms and the cell, with the stress corrected for the finite cutoff."}, "structure": {"cell": {"a": 3.873, "b": 10.87, "c": 4.462}, "sites": [["La", "4c", 0, 0.1345, 0.25], ["Ni", "4c", 0, 0.4221, 0.25]], "relaxed_in": "BEEF-vdW", "starting_structure": "a calculated one from the Materials Project", "before_relaxation": {"space_group": "Cmcm", "cell": {"a": 3.81, "b": 10.904, "c": 4.363}, "sites": [["La", "4c", 0, 0.1335, 0.25], ["Ni", "4c", 0, 0.4272, 0.25]]}}, "values": {"volume_Å3_per_atom": 23.48, "density_g_per_cm3": 6.99, "formation_energy_eV_per_atom": -0.365, "band_gap_eV": 0.0, "magnetic_order": "none"}, "notes_on_the_results": {"notes": ["Relaxed LaNi: space group Cmcm, 4 atoms in the primitive cell, 23.48 Å³ per atom, 6.99 g/cm³", "Neighbours: La has 7 Ni (2 at 3.01, 4 at 3.02 and 1 at 3.13 Å) and 8 La (2 at 3.68, 2 at 3.87 and 4 at 3.88 Å). Ni has 2 Ni at 2.80 Å and 7 La (2 at 3.01, 4 at 3.02 and 1 at 3.13 Å).", "Formation energy: −0.365 eV per atom, from double hcp La (space group P6_3/mmc) and ferromagnetic fcc Ni (space group Fm-3m).", "Magnetism: no moments. No lower state came from starting with parallel spins.", "Band gap (BEEF-vdW): none, so it is a metal. The density of states at the Fermi level, averaged over about 0.1 eV, is 0.82 per eV per atom."]}, "run_times": {"this_calculation": ["VASP, BEEF-vdW single point, 3 runs (4 atoms, light settings): from 33 s (240 k-points) to 2.7 min (240 k-points, spin-polarised) on 16 vCPUs, summing to 4.3 min.", "The learned potential PET-OMat, finite-difference Hessian to precondition DFT's relaxation, 2 runs (4 atoms): 10 to 11 s each on 4 vCPUs (AMD EPYC).", "VASP, BEEF-vdW relaxation, 2 runs (4 atoms): 3.3 min (200 k-points, 6 steps) and 10 min (1,200 k-points, 4 steps) on 16 vCPUs (Intel Xeon).", "VASP, BEEF-vdW single point with band energies (4 atoms, 480 k-points, bands at 238 k-points): 3.4 min on 16 vCPUs (AMD EPYC).", "Together these used 5.6 vCPU-hours."]}}